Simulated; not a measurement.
{"material": "ScH₂ on diamond(110)", "family": "contacts to diamond", "design": {"semiconductor": "diamond", "face": "(110)", "contact": "ScH2", "termination": null}, "name": "ScH₂ on diamond(110)", "semiconductor": "diamond", "semiconductor_face": "(110)", "contact": "ScH2", "contact_structure": "relaxed from COD 9009038", "contact_space_group": "Fm-3m", "spin": "none, so any magnetic order is left out", "terminating_element": null, "segregated_element": null, "method": "Periodic cells of alternating semiconductor and contact, each with two interfaces and its own orientation of the contact, which takes the strain. The learned potential PET-MAD chose each cell's endings and arrangement. Our DFT code then relaxed all but the semiconductor's middle in r²SCAN (PAW, 480 eV). A barrier joins r²SCAN's Fermi level to the bulk's HSE06 band edges through the electrostatic potential in that middle, with spin–orbit coupling in the valence edge. It and the interface energy are means of the cell's two interfaces. The interface energy is against the bulk semiconductor and the strained contact, whose strain energy is the learned potential's, at the chemical potentials given, which are in the middle of any range that is left free, and against the pure element for any added atoms. That with no reservoir has each cell at the potentials that favour it least, of those that the two crystals allow. A relaxation has settled once its forces are under 0.12 eV/Å and the next step promises under 0.03 eV, or once they are under 0.35 eV/Å and two steps have gained under 0.03 eV.", "check_against_measurements": {"summary": "This method failed its comparison with measurements on such contacts. Against published hole barriers of 38 contacts on bare or terminated diamond, it was 0.62 eV off (root mean square), and 0.31 eV too high on average. The difference between two contacts or terminations was 0.66 eV off, which ties with the 0.67 eV of predicting none. Compounds and interface energies are unchecked. That comparison came before terminated faces were made to keep their order, and a rerun of most of those cases was no better. The calculated gap is 5.30 eV, against a measured 5.47 (as quoted by Baumann and Nemanich, Journal of Applied Physics 83, 2072, 1998). So these values are this method's, and aren't known to be a real contact's.", "properties": {}}, "notes": ["with one cell, the barrier is that of the arrangement found, and another search could give a different one", "every interface is clean and at 0 K; the search lets the outer 3 to 4 Å of each crystal mix, which for a reactive metal can take up most or all of the contact, as that may be only 11 Å thick", "the search is short and can miss the lowest arrangement, and the barriers have no image lowering or band bending", "the k-mesh is shifted to leave out the zone's centre, so states at a band's very edge aren't sampled; a negative barrier means that the Fermi level lies in the band, and its size is rough", "VASP supplied the band edges' small steps from the k-mesh to the true extrema, and the spin–orbit shift"], "electron_barrier_eV": 4.24, "hole_barrier_eV": 1.05, "hse06_band_gap_eV": 5.3, "interface_energy_J_per_m2": 2.98, "interface_energy_with_no_reservoir_J_per_m2": 4.13, "values_are": "means over the cells", "cells_without_a_result": 0, "barrier_standard_error_eV": 0.17, "barrier_standard_error_is": "from the difference between a cell's two interfaces", "chemical_potentials_against_the_elements_eV": {"C": 0.0, "Sc": -1.14, "H": -0.57}, "cells": [{"contact_face": "(100)", "contact_strains_percent": [5.7, -0.3], "area_angstrom2": 35.9, "formula": "C120H35Sc13", "electron_barrier_eV": 4.24, "hole_barrier_eV": 1.05, "interface_energy_J_per_m2": 2.98, "rough_electron_barriers_at_the_semiconductors_upper_and_lower_faces_from_the_field_in_its_middle_eV": [4.42, 4.07], "k_mesh": [6, 4, 1], "largest_force_eV_per_angstrom": 0.286, "relaxation_settled": true, "thickest_mixed_layer_angstrom": 0.0, "contact_atoms": 48, "contact_atoms_over_3.6_angstrom_from_the_semiconductors": 21, "structure_from_the_learned_potential": {"lattice_angstrom": [[-5.035, 0.0, 0.0], [-2.518, -7.121, 0.0], [-0.811, -2.699, 30.929]], "species": ["H", "H", "H", "H", "H", "H", "Sc", "Sc", "H", "H", "H", "H", "H", "H", "C", "C", "C", "C", "C", "C", "C", "C", "C", "C", "C", "C", "C", "C", "C", "C", "C", "C", "C", "C", "C", "C", "C", "C", "C", "C", "C", "C", "C", "C", "C", "C", "C", "C", "C", "C", "C", "C", "C", "C", "C", "C", "C", "C", "C", "C", "C", "C", "C", "C", "C", "C", "C", "C", "C", "C", "C", "C", "C", "C", "C", "C", "C", "C", "C", "C", "C", "C", "C", "C", "C", "C", "C", "C", "C", "C", "C", "C", "C", "C", "C", "C", "C", "C", "C", "C", "C", "C", "C", "C", "C", "C", "C", "C", "C", "C", "C", "C", "C", "C", "C", "C", "C", "C", "C", "C", "C", "C", "C", "C", "C", "C", "C", "C", "C", "C", "C", "C", "C", "C", "H", "H", "H", "H", "H", "Sc", "Sc", "H", "H", "H", "H", "H", "H", "Sc", "Sc", "Sc", "H", "H", "H", "H", "H", "H", "Sc", "Sc", "Sc", "H", "H", "H", "H", "H", "H", "Sc", "Sc", "Sc"], "cartesian_positions_angstrom": [[-6.787, -5.556, -12.64], [-1.659, -0.867, -12.62], [-4.196, -5.576, -12.582], [-1.699, -3.206, -12.582], [-4.263, -0.841, -12.567], [-4.227, -3.216, -12.553], [-2.936, -4.409, -11.591], [-5.505, -2.011, -11.556], [-6.252, -5.937, -10.311], [-2.535, -0.304, -10.313], [-5.065, -3.856, -10.3], [-3.808, -5.989, -10.287], [-3.686, -2.422, -10.297], [-5.004, -0.25, -10.285], [-1.256, -1.789, -9.449], [-2.523, -4.451, -9.429], [-6.306, -5.315, -9.404], [-3.768, -5.324, -9.394], [-2.508, -0.925, -9.411], [-3.776, -1.764, -9.392], [-5.045, -0.923, -9.396], [-5.036, -4.486, -9.382], [-1.259, -2.666, -8.201], [-2.515, -3.556, -8.202], [-5.043, -3.555, -8.18], [-6.297, -6.242, -8.168], [-3.778, -2.684, -8.171], [-3.776, -6.25, -8.167], [-2.516, -7.12, -8.167], [-5.037, -7.122, -8.171], [-1.258, -1.783, -6.918], [-2.518, -4.448, -6.925], [-3.772, -1.787, -6.917], [-6.295, -5.337, -6.918], [-3.774, -5.342, -6.919], [-5.033, -4.451, -6.921], [-5.031, -0.896, -6.911], [-2.516, -0.895, -6.916], [-2.513, -3.564, -5.664], [-3.773, -6.227, -5.654], [-5.034, -3.56, -5.663], [-3.773, -2.672, -5.657], [-6.291, -6.23, -5.66], [-1.257, -2.673, -5.661], [-2.516, -7.12, -5.657], [-5.03, -7.121, -5.659], [-5.038, -4.446, -4.405], [-2.515, -4.451, -4.403], [-5.036, -0.89, -4.402], [-3.779, -5.333, -4.398], [-6.292, -5.339, -4.403], [-3.777, -1.781, -4.4], [-1.258, -1.782, -4.406], [-2.518, -0.891, -4.402], [-5.036, -3.561, -3.147], [-6.294, -6.231, -3.147], [-2.518, -3.561, -3.147], [-3.777, -6.231, -3.147], [-2.518, 0.0, -3.147], [-3.777, -2.67, -3.147], [0.0, 0.0, -3.147], [-1.259, -2.67, -3.147], [-3.777, -1.78, -1.888], [-5.036, -4.451, -1.888], [-1.259, -1.78, -1.888], [-2.518, -4.451, -1.888], [-3.777, -5.341, -1.888], [-2.518, -0.89, -1.888], [-6.294, -5.341, -1.888], [-5.036, -0.89, -1.888], [-2.518, 0.0, -0.629], [-3.777, -2.67, -0.629], [0.0, 0.0, -0.629], [-1.259, -2.67, -0.629], [-2.518, -3.561, -0.629], [-3.777, -6.231, -0.629], [-5.036, -3.561, -0.629], [-6.294, -6.231, -0.629], [-3.777, -5.341, 0.629], [-2.518, -0.89, 0.629], [-6.294, -5.341, 0.629], [-5.036, -0.89, 0.629], [-1.259, -1.78, 0.629], [-2.518, -4.451, 0.629], [-3.777, -1.78, 0.629], [-5.036, -4.451, 0.629], [-2.518, -3.561, 1.888], [-3.777, -6.231, 1.888], [-5.036, -3.561, 1.888], [-6.294, -6.231, 1.888], [0.0, 0.0, 1.888], [-1.259, -2.67, 1.888], [-2.518, 0.0, 1.888], [-3.777, -2.67, 1.888], [-1.259, -1.78, 3.147], [-2.518, -4.451, 3.147], [-3.777, -1.78, 3.147], [-5.036, -4.451, 3.147], [-6.294, -5.341, 3.147], [-5.036, -0.89, 3.147], [-3.777, -5.341, 3.147], [-2.518, -0.89, 3.147], [-5.03, -7.122, 4.402], [-1.259, -2.669, 4.406], [-6.293, -6.235, 4.397], [-3.773, -6.229, 4.405], [-2.514, -3.567, 4.41], [-5.032, -3.555, 4.401], [-2.518, -7.125, 4.405], [-3.768, -2.671, 4.406], [-6.29, -5.344, 5.65], [-2.517, -0.885, 5.664], [-1.26, -1.78, 5.667], [-5.028, -4.454, 5.652], [-3.774, -5.351, 5.673], [-2.518, -4.456, 5.668], [-3.772, -1.783, 5.673], [-5.032, -0.894, 5.664], [-6.295, -6.241, 6.894], [-5.031, -3.562, 6.914], [-2.516, -3.555, 6.923], [-1.253, -2.684, 6.922], [-3.776, -2.676, 6.938], [-2.517, -7.127, 6.939], [-2.516, 0.0, 6.94], [-3.773, -6.239, 6.947], [-6.297, -5.341, 8.125], [-1.26, -1.727, 8.143], [-5.018, -4.503, 8.152], [-2.54, -4.501, 8.155], [-5.036, -0.878, 8.188], [-2.518, -0.873, 8.188], [-3.775, -1.718, 8.189], [-3.778, -5.379, 8.221], [-6.296, -6.172, 8.908], [-4.963, -3.796, 9.015], [-2.589, -3.791, 9.015], [-1.259, -2.367, 9.064], [-3.775, -2.322, 9.101], [-1.256, -0.08, 9.914], [-6.3, -4.705, 10.346], [-2.531, -5.92, 11.182], [-5.026, -5.916, 11.179], [-5.078, -3.548, 11.266], [-2.484, -3.545, 11.264], [-2.478, -1.138, 11.234], [-5.079, -1.139, 11.236], [-6.293, -7.135, 12.386], [-3.78, -4.7, 12.439], [-1.26, -2.313, 12.427], [-2.521, -5.919, 13.577], [-5.03, -3.517, 13.6], [-2.521, -1.159, 13.596], [-2.527, -3.519, 13.602], [-5.034, -1.158, 13.596], [-5.035, -5.92, 13.579], [-3.777, -7.082, 14.791], [-6.296, -4.727, 14.776], [-3.777, -2.34, 14.786], [-5.037, -5.905, 15.978], [-2.524, -3.527, 15.962], [-5.03, -1.168, 15.962], [-5.038, -3.525, 15.97], [-2.521, -1.169, 15.969], [-2.519, -5.904, 15.975], [-6.292, -7.125, 17.128], [-3.781, -4.683, 17.136], [-1.263, -2.35, 17.129]]}, "structure_relaxed_in_r2scan": {"lattice_angstrom": [[-5.035, 0.0, 0.0], [-2.518, -7.121, 0.0], [-0.776, -2.73, 30.898]], "species": ["H", "H", "H", "H", "H", "H", "Sc", "Sc", "H", "H", "H", "H", "H", "H", "C", "C", "C", "C", "C", "C", "C", "C", "C", "C", "C", "C", "C", "C", "C", "C", "C", "C", "C", "C", "C", "C", "C", "C", "C", "C", "C", "C", "C", "C", "C", "C", "C", "C", "C", "C", "C", "C", "C", "C", "C", "C", "C", "C", "C", "C", "C", "C", "C", "C", "C", "C", "C", "C", "C", "C", "C", "C", "C", "C", "C", "C", "C", "C", "C", "C", "C", "C", "C", "C", "C", "C", "C", "C", "C", "C", "C", "C", "C", "C", "C", "C", "C", "C", "C", "C", "C", "C", "C", "C", "C", "C", "C", "C", "C", "C", "C", "C", "C", "C", "C", "C", "C", "C", "C", "C", "C", "C", "C", "C", "C", "C", "C", "C", "C", "C", "C", "C", "C", "C", "H", "H", "H", "H", "H", "Sc", "Sc", "H", "H", "H", "H", "H", "H", "Sc", "Sc", "Sc", "H", "H", "H", "H", "H", "H", "Sc", "Sc", "Sc", "H", "H", "H", "H", "H", "H", "Sc", "Sc", "Sc"], "cartesian_positions_angstrom": [[-6.819, -5.542, -12.628], [-1.695, -0.845, -12.637], [-4.225, -5.558, -12.591], [-1.737, -3.182, -12.564], [-4.307, -0.823, -12.591], [-4.271, -3.183, -12.531], [-2.976, -4.394, -11.592], [-5.553, -1.981, -11.562], [-6.255, -5.927, -10.328], [-2.548, -0.307, -10.335], [-5.071, -3.882, -10.329], [-3.821, -5.977, -10.301], [-3.686, -2.389, -10.315], [-4.992, -0.26, -10.303], [-1.257, -1.78, -9.448], [-2.515, -4.454, -9.433], [-6.299, -5.316, -9.416], [-3.763, -5.324, -9.4], [-2.506, -0.913, -9.425], [-3.766, -1.755, -9.401], [-5.04, -0.916, -9.401], [-5.032, -4.48, -9.393], [-1.255, -2.674, -8.212], [-2.514, -3.555, -8.206], [-5.035, -3.555, -8.182], [-6.288, -6.233, -8.177], [-3.772, -2.676, -8.186], [-3.773, -6.242, -8.174], [-2.51, -7.11, -8.178], [-5.032, -7.117, -8.183], [-1.259, -1.785, -6.932], [-2.516, -4.442, -6.926], [-3.772, -1.783, -6.924], [-6.293, -5.335, -6.92], [-3.774, -5.337, -6.92], [-5.033, -4.446, -6.918], [-5.034, -0.897, -6.928], [-2.515, -0.891, -6.928], [-2.518, -3.557, -5.664], [-3.774, -6.233, -5.665], [-5.034, -3.562, -5.658], [-3.778, -2.67, -5.666], [-6.295, -6.234, -5.666], [-1.256, -2.672, -5.67], [-2.518, -7.128, -5.666], [-5.034, -7.125, -5.664], [-5.035, -4.456, -4.403], [-2.518, -4.45, -4.408], [-5.036, -0.893, -4.404], [-3.774, -5.343, -4.405], [-6.296, -5.343, -4.406], [-3.776, -1.781, -4.407], [-1.26, -1.782, -4.407], [-2.518, -0.892, -4.405], [-5.036, -3.561, -3.147], [-6.294, -6.231, -3.147], [-2.518, -3.561, -3.147], [-3.777, -6.231, -3.147], [-2.518, 0.0, -3.147], [-3.777, -2.67, -3.147], [0.0, 0.0, -3.147], [-1.259, -2.67, -3.147], [-3.777, -1.78, -1.888], [-5.036, -4.451, -1.888], [-1.259, -1.78, -1.888], [-2.518, -4.451, -1.888], [-3.777, -5.341, -1.888], [-2.518, -0.89, -1.888], [-6.294, -5.341, -1.888], [-5.036, -0.89, -1.888], [-2.518, 0.0, -0.629], [-3.777, -2.67, -0.629], [0.0, 0.0, -0.629], [-1.259, -2.67, -0.629], [-2.518, -3.561, -0.629], [-3.777, -6.231, -0.629], [-5.036, -3.561, -0.629], [-6.294, -6.231, -0.629], [-3.777, -5.341, 0.629], [-2.518, -0.89, 0.629], [-6.294, -5.341, 0.629], [-5.036, -0.89, 0.629], [-1.259, -1.78, 0.629], [-2.518, -4.451, 0.629], [-3.777, -1.78, 0.629], [-5.036, -4.451, 0.629], [-2.518, -3.561, 1.888], [-3.777, -6.231, 1.888], [-5.036, -3.561, 1.888], [-6.294, -6.231, 1.888], [0.0, 0.0, 1.888], [-1.259, -2.67, 1.888], [-2.518, 0.0, 1.888], [-3.777, -2.67, 1.888], [-1.259, -1.78, 3.147], [-2.518, -4.451, 3.147], [-3.777, -1.78, 3.147], [-5.036, -4.451, 3.147], [-6.294, -5.341, 3.147], [-5.036, -0.89, 3.147], [-3.777, -5.341, 3.147], [-2.518, -0.89, 3.147], [-5.037, -7.125, 4.409], [-1.258, -2.676, 4.403], [-6.294, -6.232, 4.402], [-3.779, -6.236, 4.404], [-2.518, -3.563, 4.412], [-5.031, -3.56, 4.41], [-2.518, -7.122, 4.407], [-3.774, -2.67, 4.409], [-6.294, -5.336, 5.654], [-2.519, -0.887, 5.672], [-1.26, -1.781, 5.666], [-5.029, -4.453, 5.664], [-3.775, -5.348, 5.671], [-2.523, -4.452, 5.67], [-3.776, -1.78, 5.673], [-5.036, -0.889, 5.667], [-6.297, -6.234, 6.9], [-5.031, -3.555, 6.928], [-2.52, -3.554, 6.934], [-1.258, -2.678, 6.932], [-3.776, -2.665, 6.945], [-2.521, -7.119, 6.937], [-2.516, 0.008, 6.939], [-3.775, -6.239, 6.94], [-6.296, -5.329, 8.132], [-1.258, -1.722, 8.157], [-5.012, -4.502, 8.155], [-2.542, -4.5, 8.159], [-5.029, -0.879, 8.175], [-2.521, -0.876, 8.174], [-3.774, -1.715, 8.202], [-3.776, -5.381, 8.225], [-6.296, -6.145, 8.914], [-4.959, -3.81, 9.027], [-2.594, -3.805, 9.03], [-1.257, -2.338, 9.096], [-3.775, -2.302, 9.125], [-1.26, -0.096, 9.895], [-6.297, -4.722, 10.35], [-2.559, -5.949, 11.188], [-4.999, -5.952, 11.187], [-5.069, -3.557, 11.28], [-2.488, -3.555, 11.278], [-2.441, -1.14, 11.279], [-5.112, -1.141, 11.278], [-6.296, -7.162, 12.392], [-3.779, -4.704, 12.468], [-1.26, -2.336, 12.451], [-2.538, -5.95, 13.566], [-5.012, -3.522, 13.593], [-2.526, -1.167, 13.589], [-2.544, -3.524, 13.606], [-5.031, -1.166, 13.6], [-5.019, -5.947, 13.583], [-3.778, -7.084, 14.807], [-6.297, -4.752, 14.733], [-3.778, -2.358, 14.771], [-5.051, -5.91, 15.954], [-2.526, -3.535, 15.931], [-5.022, -1.182, 15.934], [-5.031, -3.529, 15.947], [-2.535, -1.185, 15.95], [-2.506, -5.91, 15.964], [-6.294, -7.157, 17.088], [-3.783, -4.674, 17.086], [-1.261, -2.359, 17.078]]}}], "notes_on_the_results": {"notes": ["the search could add or remove atoms at the chemical potentials given, as if from a reservoir, and the interface energy includes what that gained; had the two crystals been their only source, with pure elements left over, the same cells would give 4.13 J/m², or less if those elements reacted in turn"]}, "run_times": ["structure search with the learned potential PET-MAD, 3 runs (150 to 243 atoms): 1,046 to 1,480 s each on 16 vCPUs (AMD EPYC).", "r²SCAN relaxation in our DFT code (168 atoms): 115 s on 16 vCPUs (AMD EPYC).", "r²SCAN single point in our DFT code (168 atoms): 156 s on 16 vCPUs (AMD EPYC)."]}